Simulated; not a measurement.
{"formula": "HgCd3S4", "space_group": "P-43m", "property": "point defect", "of": {"defect": "In on Cd's site"}, "method": {"name": "r²SCAN+rVV10 supercell at one k-point, searched from several starting structures in PBEsol, corrected for its size, and set against HSE06's band edges", "program": "VASP 6.6.1, with our DFT code for the band edges and the permittivity, and pydefect 0.10.1 for the correction", "known_error": "Twenty donors' levels were 0.15 eV from measured ones on average, but the seven deeper than 0.1 eV were 0.4 off and the worst 1.4; formation energies were 0.5 eV off for Schottky and Frenkel pairs, nearly all in halides, and a like calculation of neutral oxygen vacancies was 0.8 eV off."}, "notes": ["Charges from +1 to −1 were calculated, in a supercell of 48 atoms whose images lie 10.2 Å apart. There, at one mean-value k-point, away from Γ, VASP relaxed nine defect structures with PBEsol, and then, with r²SCAN+rVV10, the best at each charge that the defect held. A relaxation stops, often at its first step in the second functional, once it is predicted to gain under 4 meV more in the first or 8 meV in the second, and that gain is counted. One that runs out of steps may have up to 50 meV left. The size correction (after Kumagai and Oba) uses a static permittivity of 11.4.", "Only the nearest neighbours are listed, so longer bonds may be left out.", "The remaining notes are on the crystal's structure and ground state.", "Without spin–orbit coupling, a narrow gap in r²SCAN+rVV10 of a compound of Sb, Te, Hg or Tl can be too wide as well as too narrow."], "caution": "Some of these results are doubtful; see the notes after them.", "structure": {"cell": {"a": 5.861}, "sites": [["Hg", "1a", 0, 0, 0], ["Cd", "3c", 0, 0.5, 0.5], ["S", "4e", 0.2518, 0.2518, 0.2518]], "relaxed_in": "r²SCAN+rVV10", "starting_structure": "a calculated one from the Alexandria database"}, "values": {"host_band_gap_eV": 1.66, "stable_charges": [1, 0], "transition_levels": [{"charges": "+1/0", "above_valence_band_eV": 1.65, "below_conduction_band_eV": 0.01, "kind": "shallow donor"}], "formation_energy_with_fermi_level_at_valence_band_top_eV": {"+1": -1.15, "0": 0.5}, "formation_energy_with_fermi_level_in_mid_gap_eV": -0.32, "growth_for_these_energies": {"favours_the_defect": "most", "chemical_potentials_from_elements_at_0_K_eV": {"In": -1.36, "Cd": -1.09}, "in_equilibrium_with": ["the phases into which the crystal would decompose, in its place", "elemental Hg", "solid CdS from the Materials Project", "solid HgS from the Materials Project", "solid CdIn₂S₄ from the Materials Project"]}}, "ground_state": {"method": "r²SCAN+rVV10", "program": "our DFT code", "energy_above_hull_meV_per_atom": 15, "magnetic_order": "none"}, "notes_on_the_results": {"notes": ["Aligned by the mean electrostatic potential, HSE06's valence-band top lies 0.36 eV below r²SCAN+rVV10's, and its conduction-band bottom 0.28 eV above r²SCAN+rVV10's, whose gap is 1.03 eV with the supercell's settings. These values leave out spin–orbit coupling, which hardly changes the ground state's gap. Unless it is said below, a deep level stays put while those edges move, so its depth changes by that edge's shift.", "The level (+1/0) is shallow: no deeper state of its electron was found by a search that began in PBEsol, and a hydrogen-like model with a calculated band mass of 0.13 free-electron masses binds it by roughly 0.014 eV.", "At a charge of +1, it has 4 S at 2.46 Å, where Cd had 4 S at 2.53 Å.", "These energies put the crystal 15 meV per atom above its competing phases of other formulas, which is within the functional's error, so it is taken as level with them, which narrows the chemical potentials' range or fixes them.", "With the Fermi level at the valence-band top, the formation energy is 4.08 eV at a charge of −1. By these runs that charge is never stable, and in a larger cell the defect may not keep it.", "With the Fermi level less than 1.15 eV above the valence-band top its energy is below zero, so it would form until it had pushed the Fermi level back."]}, "run_times": {"this_property": ["Our DFT code, r²SCAN single point, 2 runs (8 atoms): 5 s (54 k-points) and 10 s (256 k-points) on 4 vCPUs (AMD EPYC).", "Our DFT code, r²SCAN single point with band energies, 3 runs (8 atoms): from 6 s (5×5×5 k-mesh, bands at 4 k-points) to 8 s (54 k-points, bands at 19 k-points) on 4 vCPUs (AMD EPYC), summing to 21 s.", "Our DFT code, HSE06 single point (8 atoms, 5×5×5 k-mesh): 24 s on 16 vCPUs (AMD EPYC).", "Our DFT code, r²SCAN DFPT Γ-point phonons, permittivity and Born charges with their ground state (8 atoms, 108 k-points, 500-point k-mesh for the density and further k-points of its own for the field's response): 48 s on 16 vCPUs (AMD EPYC).", "pydefect, finite-size charge corrections, 12 runs: 2 to 3 s each on 4 vCPUs (Intel Xeon), summing to 25 s.", "Its runs, timed or not, include those on the perfect crystal, and any on an element, but not those behind its hull of competing phases."]}}